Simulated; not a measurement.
{"material": "amorphous ZrSiO₄", "defect": "interstitial Na", "method": "These results are calculated by density functional theory, in the hybrid HSE06 unless a key names another functional. The film is modelled by 6 periodic cells, with no surface, which were chosen from 8 for a low energy, a wide gap and few dangling bonds. First the learned potential PET-MAD-S 1.6 quenched them from the melt at about 70 K/ps, with springs to keep hot anions from pairing. r²SCAN then aged each by keeping whichever of over 100 local disturbances lowered it, and r²SCAN+rVV10 relaxed it to zero stress. Plain r²SCAN then relaxed its atoms once more. Each site is a random hollow of a cell. The film only relaxes about the defect, and isn't melted or annealed with it, so an impurity that was there during growth may be bonded otherwise. The search can move the defect by a bond or more, and to another place at each charge. Our plane-wave PAW DFT code relaxed each charge at fixed volume and spin, first in r²SCAN (500 eV) from distorted starts and from the neighbouring charges' structures, and then in HSE06 (450 eV) from the best of those, at Γ. Spin–orbit coupling and zero-point motion are left out. Charged cells have Kumagai and Oba's correction, and vertical levels that of Gake et al., both in our own code, with the film's dielectric constants from perturbation theory in r²SCAN, at Γ in one to three of its cells.", "known_error": "In our tests, mostly on vacancies, H and main-group guests in oxides and nitrides, a site's thermodynamic level in HSE06 moved by 0.05 eV in VASP at the same structures (root mean square), by 0.2 in a cell four times as large, and by 0.2 with 60% more starts, which moved a mean of six sites by 0.1. Most hardly moved, and a few by 1 eV or more. Those starts moved HSE06's vertical levels by 0.4 eV, and formation energies in both HSE06 and r²SCAN by 0.2, apart from two sites in Si₃N₄. Where we compared them, HSE06's gaps of such cells lay from about 1.5 eV under measured ones (SiO₂ and AlN) to about 1 over (Nb₂O₅), so whether a level near an edge is in a real film's gap isn't settled.", "check_against_measurements": "In HSE06, eleven vertical levels in amorphous oxides were 0.9 eV from measured absorption, photoemission and detrapping energies (root mean square), which misses our bar of 0.6, though an absorption also has the attraction that these leave out. The error in a change was 1.2 eV, against 2.1 for predicting none. HSE06's thermodynamic levels in two silicate glasses failed against redox potentials in melts: under 80% of pairs were in order, and changes were worse than predicting none. A melt compensates each charge and these cells don't, and the errors follow the defect's charge, by about 1 eV for each unit.", "definitions": "A level is the Fermi level at which two relaxed charges are equal in energy, whatever barrier lies between them. A vertical level keeps the atoms of its first charge, and has no attraction between electron and hole. Each method's edges are its own highest filled and lowest empty levels of the same cell with nothing added. They can be tail states, and they and the film's own traps can lie on the miscoordinated atoms that a fast quench leaves. U is the level at which a charge gains an electron less that at which it loses one. It is given only at sites where every carrier is on or beside the defect, and the spin on the Na changes in both steps with no bond between anions made or broken, so its mean needn't be the difference of the mean levels. A carrier counts as spread if under about half of it lies in a sphere of 15 atoms' volume. So small a cell can't hold a shallow, hydrogen-like state. A state with no unpaired electron is spin-restricted. Each method has its own state of each charge, which is the lowest that it found, except that one with a spread carrier has to be 0.7 eV lower to count, and one with a carrier trapped elsewhere 0.5 eV. Charges that weren't tried can be lower, as the film itself can trap further carriers. A bond is any contact within 0.45 Å of the covalent radii's sum that no third atom bridges at over 80°. Formation energies have the Fermi level at the method's own valence edge, and exchange atoms with bcc Na. They leave out what the glass itself gained, where undoing the defect shows a gain. If the Na held all the change, its formal valence would be the charge. An atom's spin or share is that in its Voronoi cell.", "charges_tried": ["+1", "0"], "site": "3 of 6", "place_angstrom": [1.84, 10.0, 2.02], "the_host_cells_atoms_by_number_of_bonds_in_r2scan": {"O": {"2": 35, "3": 36, "4": 1}, "Si": {"4": 18}, "Zr": {"5": 2, "6": 12, "7": 4}}, "structure_before_relaxing_made_from_the_r2scan_host": {"lattice_angstrom": [[10.848, -0.002, -0.094], [0.002, 11.508, -0.171], [-0.094, -0.176, 11.243]], "positions_angstrom": {"O1": [0.78, 3.13, 5.16], "O2": [8.02, 4.83, 6.69], "O3": [3.99, 6.51, 6.01], "O4": [7.89, 0.67, 5.81], "O5": [2.69, 11.34, 8.39], "O6": [3.62, 6.67, 0.74], "O7": [9.21, 7.22, 9.17], "O8": [5.0, 9.96, 8.96], "O9": [8.06, 8.43, 2.76], "O10": [6.27, 6.5, 0.48], "O11": [8.39, 2.78, 8.98], "O12": [2.01, 3.77, 9.98], "O13": [9.93, 1.72, 6.6], "O14": [1.41, 6.09, 8.55], "O15": [4.26, 0.64, 5.85], "O16": [6.31, 8.15, 7.55], "O17": [3.59, 4.4, 3.79], "O18": [5.92, 10.49, 6.37], "O19": [2.33, 8.51, 7.72], "O20": [8.98, 3.4, 0.19], "O21": [10.34, 4.21, 2.33], "O22": [10.35, 4.62, 9.74], "O23": [9.97, 0.84, 4.06], "O24": [1.38, 7.99, 1.55], "O25": [10.65, 4.18, 7.25], "O26": [-0.04, 9.41, 8.21], "O27": [10.43, 7.43, 3.07], "O28": [1.72, 0.41, 10.93], "O29": [10.73, 1.99, 9.95], "O30": [5.35, 2.07, 4.16], "O31": [4.7, 7.31, 9.29], "O32": [9.02, 5.8, 1.0], "O33": [6.46, 0.85, 8.43], "O34": [1.26, 10.71, 3.89], "O35": [2.81, 1.86, 3.83], "O36": [6.04, 3.16, 10.44], "O37": [8.55, 5.71, 4.28], "O38": [10.49, 9.04, 5.04], "O39": [7.59, 8.79, 5.36], "O40": [4.85, 2.76, 1.59], "O41": [5.09, 6.25, 2.82], "O42": [9.86, 6.91, 6.44], "O43": [4.05, 2.05, 8.38], "O44": [5.1, 8.67, 1.5], "O45": [7.59, 5.12, 9.41], "O46": [1.25, 6.22, -0.11], "O47": [9.02, -0.09, 9.77], "O48": [3.81, 4.74, 8.21], "O49": [2.45, 8.43, 10.49], "O50": [1.62, 5.68, 3.09], "O51": [8.16, 10.02, 7.68], "O52": [7.44, 3.96, 2.23], "O53": [3.29, 8.52, 3.32], "O54": [0.8, 0.64, 2.0], "O55": [7.84, 10.41, 0.95], "O56": [4.06, 1.56, -0.35], "O57": [8.59, 3.05, 4.76], "O58": [6.32, 4.44, 4.81], "O59": [9.15, 1.08, 1.29], "O60": [1.45, 2.14, 7.64], "O61": [3.57, 10.86, 1.86], "O62": [10.12, 10.1, 2.32], "O63": [6.59, 1.1, 0.5], "O64": [7.26, 12.07, 2.9], "O65": [7.05, 8.5, 10.0], "O66": [6.07, 3.52, 7.81], "O67": [5.33, 10.14, 3.67], "O68": [1.95, 2.95, 1.56], "O69": [1.73, 7.52, 5.07], "O70": [9.23, 8.39, 0.35], "O71": [3.9, 3.2, 6.08], "O72": [0.03, 9.95, 10.64], "Si73": [4.3, 9.6, 2.57], "Si74": [7.0, 9.33, 6.71], "Si75": [9.64, 3.15, 10.04], "Si76": [2.3, 7.48, 0.33], "Si77": [6.91, 3.65, 9.17], "Si78": [5.07, 7.05, 1.38], "Si79": [0.38, 2.84, 6.69], "Si80": [5.72, 8.52, 9.04], "Si81": [8.79, 9.31, 1.65], "Si82": [0.07, 11.42, 3.08], "Si83": [4.45, 3.42, 7.59], "Si84": [8.87, 4.24, 1.58], "Si85": [7.67, 0.48, 1.53], "Si86": [1.13, 5.06, 9.76], "Si87": [9.09, 1.59, 5.17], "Si88": [3.94, 2.0, 4.99], "Si89": [7.89, 4.5, 5.12], "Si90": [5.47, 2.21, 0.18], "Zr91": [10.52, 0.35, 11.28], "Zr92": [8.9, 7.65, 4.44], "Zr93": [1.15, 8.77, 3.56], "Zr94": [3.38, 6.45, 4.18], "Zr95": [7.85, 6.7, 10.78], "Zr96": [2.25, 1.83, 9.44], "Zr97": [9.21, 9.27, 9.5], "Zr98": [0.13, 6.18, 1.83], "Zr99": [3.42, 6.66, 7.9], "Zr100": [1.64, 3.61, 3.38], "Zr101": [9.36, 5.58, 7.84], "Zr102": [8.28, 0.62, 8.04], "Zr103": [1.72, 9.8, 9.26], "Zr104": [4.66, 0.03, 7.9], "Zr105": [5.54, 4.06, 3.07], "Zr106": [2.9, 1.21, 1.49], "Zr107": [0.54, 8.17, 6.65], "Zr108": [6.13, 11.68, 4.51], "Na109": [1.84, 10.0, 2.02]}}, "gap_in_hse06_ev": 5.61, "gap_in_r2scan_ev": 4.39, "levels": [{"charges": "+1/0", "above_valence_edge_in_hse06_ev": 4.87, "below_conduction_edge_in_hse06_ev": 0.74, "above_valence_edge_in_r2scan_ev": 3.96, "notes_on_hse06": ["Here a carrier lies mainly on the film's atoms beyond the defect's first neighbours at charge 0, in a trap that the film has anyway or that the defect made."]}], "states_in_hse06": [{"charge": "+1", "unpaired_electrons": 0, "lowest_of_the_charges_tried_at_fermi_levels": "below 4.87 eV", "formation_energy_in_r2scan_ev": -3.63, "correction_included_in_hse06_ev": 0.24, "bonds_of_the_added_Na": "O at 2.21, O at 2.23, O at 2.25, O at 2.33, O at 2.33, O at 2.54 Å", "unpaired_electrons_tried_in_either_method": [0], "starts": {"HSE06": 1, "r²SCAN": 7}, "largest_force_ev_per_angstrom": 0.037, "relaxed_positions_of_atoms_that_moved_over_0.15_angstrom": {"O28": [1.72, 0.54, 11.01], "O38": [10.55, 8.9, 5.08], "O55": [7.67, 10.39, 1.07], "O69": [1.77, 7.39, 5.15], "Zr93": [1.16, 8.64, 3.67], "Zr103": [1.76, 9.72, 9.11], "Zr107": [0.53, 7.98, 6.69], "Na109": [1.69, 10.08, 0.95]}}, {"charge": "0", "unpaired_electrons": 1, "carriers": "some trapped elsewhere in the film", "lowest_of_the_charges_tried_at_fermi_levels": "above 4.87 eV", "formation_energy_in_r2scan_ev": 0.34, "bonds_of_the_added_Na": "O at 2.20, O at 2.26, O at 2.30, O at 2.30, O at 2.36, O at 2.62, O at 2.73 Å", "atoms_with_most_spin": [{"atom": "Zr94", "spin": 0.44, "from_the_added_atom_angstrom": 5.0, "bonds": "O at 1.96, O at 2.13, O at 2.19, O at 2.24, O at 2.24, O at 2.30 Å"}, {"atom": "Zr93", "spin": 0.24, "from_the_added_atom_angstrom": 3.2, "bonds": "O at 2.01, O at 2.08, O at 2.09, O at 2.13, O at 2.16, O at 2.32, O at 2.77 Å"}], "unpaired_electrons_tried_in_either_method": [1], "starts": {"HSE06": 3, "r²SCAN": 15}, "largest_force_ev_per_angstrom": 0.025, "relaxed_positions_of_atoms_that_moved_over_0.15_angstrom": {"O2": [8.06, 4.58, 6.68], "O3": [4.45, 6.61, 5.91], "O6": [3.7, 6.54, 0.55], "O8": [5.04, 9.92, 8.82], "O9": [8.04, 8.24, 2.72], "O14": [1.22, 6.18, 8.46], "O16": [6.48, 8.17, 7.42], "O23": [10.11, 0.7, 4.18], "O24": [1.58, 7.81, 1.65], "O31": [4.7, 7.29, 9.0], "O34": [1.23, 10.32, 3.71], "O38": [10.67, 8.72, 5.2], "O39": [7.8, 8.97, 5.28], "O41": [5.11, 6.14, 2.7], "O42": [9.67, 6.81, 6.5], "O44": [4.97, 8.59, 1.49], "O48": [3.61, 4.76, 8.01], "O49": [2.41, 8.5, 10.62], "O53": [3.42, 8.56, 3.52], "O54": [0.76, 0.47, 2.02], "O55": [7.54, 10.37, 1.12], "O57": [8.69, 2.99, 4.65], "O62": [9.87, 10.12, 2.31], "O64": [7.35, 12.21, 2.98], "O66": [5.96, 3.62, 7.88], "O67": [5.47, 10.2, 3.54], "O69": [1.92, 7.11, 5.59], "O70": [9.12, 8.53, 0.3], "Si74": [7.12, 9.4, 6.63], "Si80": [5.76, 8.48, 8.87], "Si81": [8.61, 9.29, 1.68], "Si82": [0.04, 11.21, 3.1], "Zr93": [1.33, 8.32, 3.9], "Zr94": [3.53, 6.42, 4.19], "Zr99": [3.46, 6.69, 7.56], "Zr107": [0.52, 7.84, 6.92], "Na109": [1.6, 9.95, 1.14]}}]}